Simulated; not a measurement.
{"formula": "Ta3N5", "space_group": "Cmcm", "property": "a first look at the phonon spectrum and its stability", "method": {"name": "harmonic phonons in a learned potential, starting from the crystal as relaxed in r²SCAN", "program": "the learned potential PET-OMat", "settings": {"potential": "PET-OMat"}, "run_in": "PET-OMat", "by_quantity": ["standard entropy: PET-OMat, harmonic, on a structure that the potential relaxed and DFT didn't, at 298 K", "heat capacity: PET-OMat, harmonic, at constant volume, on a structure that the potential relaxed and DFT didn't, at 298 K", "highest phonon at Γ without LO–TO splitting: PET-OMat, harmonic, on a structure that the potential relaxed and DFT didn't"], "in_general": "The potential, and not DFT, relaxes the crystal. Force constants come from moving each atom in a supercell. A potential has no electric fields or spins, so the LO–TO splitting is missing. In PET-MAD, 14 of 217 non-magnetic crystals known at room temperature have imaginary modes, and nine in ten of the stable ones' entropies lie within 8% of measured ones (CRC Handbook; Robie and Hemingway, 1995). The potential gives the forces, and no DFT is run. Our own scripts relax the crystal, and find the force constants and frequencies at the calculated wavevectors. phonopy interpolates, and the scripts sum over its modes."}, "notes": ["Dispersion: every mode's frequency in cm⁻¹ along three lines from Γ, in the reciprocal axes of the conventional cell, up to the wave that doubles the primitive cell. A point with * is interpolated. On a superlattice under 10 Å across, a low mode with * can be off by half or more, as one was in HfVGe."], "structure": {"cell": {"a": 3.873, "b": 10.261, "c": 10.296}, "sites": [["Ta", "4c", 0, 0.1968, 0.25], ["Ta", "8f", 0, 0.1333, 0.56], ["N", "4c", 0, 0.763, 0.25], ["N", "8f", 0, 0.047, 0.1188], ["N", "8f", 0, 0.3079, 0.0741]], "relaxed_in": "r²SCAN", "starting_structure": "a measured one from the Crystallography Open Database"}, "values": {"has_no_imaginary_phonon_by_a_learned_potential": true, "lowest_optical_phonon_at_Γ_(negative_if_imaginary)_by_a_learned_potential_in_cm⁻¹": 81, "highest_phonon_at_Γ_without_the_LO_shift_by_a_learned_potential_in_cm⁻¹": 875, "lowest_phonon_among_the_waves_that_double_the_cell_(negative_if_imaginary)_by_a_learned_potential_in_cm⁻¹": 52, "most_imaginary_phonon_(negative_or_0_if_there_is_none)_by_a_learned_potential_in_cm⁻¹": 0, "top_of_the_phonon_spectrum_by_a_learned_potential_in_cm⁻¹": 939, "mean_phonon_frequency_by_a_learned_potential_in_cm⁻¹": 387, "ratio_of_the_lowest_phonon_gap's_upper_edge_to_its_lower_(1_if_there_is_no_gap)_by_a_learned_potential": 1, "zero-point_energy_by_a_learned_potential_in_meV_per_atom": 72.0, "vibrational_entropy_at_298_K_by_a_learned_potential_in_J/(K·mol_of_atoms)": 19.6, "harmonic_heat_capacity_at_298_K_by_a_learned_potential_in_J/(K·mol_of_atoms)": 18.3}, "notes_on_the_results": {"notes": ["Harmonic phonons in the learned potential PET-OMat, which learned PBE, from moving each atom in a supercell at least 7 Å across. The potential itself relaxed the crystal, to 13.02 Å³ per atom, and every value here is for that structure, which DFT didn't relax. The potential has no electric fields, so a polar insulator's LO–TO splitting is missing, and the top of its spectrum may be too low.", "Stability: no mode is imaginary at the wavevectors that were calculated, and the interpolation finds none between them, though it can miss a weak instability to a uniform strain.", "At Γ the optical modes are at 81, 84, 87, 100, 101, 116, 118, 122, 135, 149, 159, 176, 183, 186, 226, 244, 260, 262, 271, 292, 299, 301, 370, 375, 449, 453, 474, 494, 497, 507, 522, 536, 543, 557, 576, 583, 583, 679, 679, 684, 728, 762, 832, 853 and 875 cm⁻¹. The whole spectrum's top is 939 cm⁻¹.", "On the zone's boundary, where a wave doubles the cell, the lowest mode at each point is 52 cm⁻¹ at q = (0, 0, 1/2), 55 cm⁻¹ at q = (1, 0, 0) ≡ (0, 1, 0), 73 cm⁻¹ at q = (1, 0, 1/2) ≡ (0, 1, 1/2), 77 cm⁻¹ at q = (1/2, 1/2, 0) and 87 cm⁻¹ at q = (1/2, 1/2, 1/2). The softest has 91% of its kinetic energy on Ta, and moves the atoms mostly along a. Here q is in the reciprocal axes of the conventional cell. After ≡ comes the shortest equivalent wavevector.", "The spectrum has no gap wider than 6 cm⁻¹.", "The mean frequency is 387 cm⁻¹. By element it is 158 for Ta and 525 for N. At 298 K the root-mean-square displacement along one axis, averaged over all directions, is 0.066 Å for Ta and 0.077 Å for N. On a superlattice under 10 Å across they may be off by 5% or more, since it has few of the long waves on which they rest.", "The zero-point energy is 72.0 meV per atom, and the vibrational free energy, with it, is 44 meV per atom at 298 K, −42 at 600 K and −210 at 1000 K. At 298 K the entropy is 19.6 and the heat capacity at constant volume 18.3 J/(K·mol of atoms), which is 73% of 3R. These leave out anharmonicity, thermal expansion and any part of the electrons or spins.", "Along (ζ, 0, 0), ζ = 0: 0 (×3), 81, 84, 87, 100, 101, 116, 118, 122, 135, 149, 159, 176, 183, 186, 226, 244, 260, 262, 271, 292, 299, 301, 370, 375, 449, 453, 474, 494, 497, 507, 522, 536, 543, 557, 576, 583, 583, 679, 679, 684, 728, 762, 832, 853, 875; ζ = 1/2*: 79, 90, 93, 99, 102, 107, 112, 114, 143, 172, 185, 205, 211, 222, 230, 232, 236, 251, 263, 264, 301, 303, 308, 339, 354, 399, 403, 407, 409, 428, 432, 449, 451, 477, 523, 548, 572, 580, 677, 683, 725, 755, 801, 822, 854, 873, 897, 905; ζ = 1: 55, 77, 89, 90, 93, 96, 99, 99, 104, 107, 110, 130, 160, 165, 188, 192, 193, 221, 225, 238, 268, 293, 301, 342, 346, 365, 448, 448, 456, 463, 478, 502, 516, 521, 552, 552, 573, 578, 586, 624, 652, 678, 684, 727, 788, 812, 898, 939.", "Along (0, ζ, 0), ζ = 0: as above; ζ = 1/2*: 36, 47, 65, 89, 89, 95, 97, 110, 112, 112, 116, 120, 152, 165, 170, 187, 189, 232, 239, 241, 269, 280, 300, 328, 357, 368, 433, 434, 453, 470, 484, 505, 510, 519, 522, 554, 566, 577, 581, 588, 664, 679, 684, 728, 777, 834, 870, 906; ζ = 1: 55, 77, 89, 90, 93, 96, 99, 99, 104, 107, 110, 130, 160, 165, 188, 192, 193, 221, 225, 238, 268, 293, 301, 342, 346, 365, 448, 448, 456, 463, 478, 502, 516, 521, 552, 552, 573, 578, 586, 624, 652, 678, 684, 727, 788, 812, 898, 939.", "Along (0, 0, ζ), ζ = 0: as above; ζ = 1/4*: 26, 28, 51, 71, 74, 96, 103, 111, 112, 120, 122, 130, 132, 154, 182, 190, 193, 232, 232, 255, 280, 282, 291, 297, 371, 374, 407, 449, 460, 474, 490, 504, 505, 508, 540, 548, 550, 581, 595, 605, 656, 682, 702, 725, 771, 837, 854, 875; ζ = 1/2: 52 (×2), 53 (×2), 94 (×2), 104 (×2), 116 (×2), 121 (×2), 138 (×2), 189 (×2), 211 (×2), 244 (×2), 288 (×2), 291 (×2), 373 (×2), 454 (×2), 478 (×2), 492 (×2), 511 (×2), 543 (×2), 576 (×2), 626 (×2), 658 (×2), 716 (×2), 808 (×2), 864 (×2)."]}, "run_times": {"this_calculation": ["The learned potential PET-OMat, relaxation, and finite-displacement phonons in a supercell (128 atoms, 96 displacements): 20 s on 4 vCPUs (AMD EPYC).", "phonopy, phonon spectrum and thermal properties from given force constants (16 atoms): 2 s on 4 vCPUs (Intel Xeon).", "phonopy, phonon dispersion from given force constants (16 atoms): 1 s on 4 vCPUs (Intel Xeon).", "Together these used 92 vCPU-seconds."]}}